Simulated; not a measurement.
{"formula": "AgNb2F11", "space_group": "Ibam", "property": "band gap under pressure", "method": {"name": "r²SCAN, from cells of slightly less and more volume with the shape and atoms relaxed, at 0 K", "program": "dft", "known_error": "In our tests of r²SCAN on nine mostly stiff crystals without moments, the gap's dE/d ln V was on average 1.0 eV from the measured one and its dE/dP 7 meV per GPa, though a soft crystal's error per GPa can be many times that."}, "notes": ["The remaining notes are on the crystal's structure and ground state.", "r²SCAN puts Cu's and Ag's filled d levels too high, so such a compound's gap is typically 1 to 2 eV too narrow, and can close."], "caution": "Some of these results are doubtful; see the notes after them.", "values": {"gap_slope_with_pressure_meV_per_GPa": null, "gap_slope_with_log_volume_eV": null, "least_direct_gap_slope_with_log_volume_eV": null, "hydrostatic_bulk_modulus_GPa": 27.5}, "structure": {"cell": {"a": 7.867, "b": 10.122, "c": 10.661}, "sites": [["Ag", "4a", 0, 0, 0.25], ["Nb", "8j", 0.1174, 0.3161, 0], ["F", "4d", 0.5, 0, 0], ["F", "8j", 0.1292, 0.7114, 0], ["F", "16k", 0.1047, 0.1833, 0.1247], ["F", "16k", 0.2422, 0.4059, 0.1247]], "relaxed_in": "r²SCAN", "starting_structure": "a calculated one from the Alexandria database"}, "ground_state": {"method": "r²SCAN", "program": "dft", "energy_above_hull_meV_per_atom": 29, "band_gap_eV": 2.75, "magnetic_order": "none"}, "notes_on_the_results": {"notes": ["With 2% less and more volume (steps of 0.02 in ln V), and the shape and atoms relaxed, the pressure changes by +0.60 and −0.50 GPa, which is a bulk modulus of 27.5 GPa. Each 1% of volume changes a by 0.14%, b by 0.04% and c by 0.82%.", "The r²SCAN gap changes by −65 meV when squeezed and by +73 meV when stretched. Those make no single slope. The squeezed side alone gives a dE/d ln V of 3.26 eV and the stretched side 3.66, and neither counts as a result.", "The least direct gap changes by −67 meV when squeezed and by +76 meV when stretched. Those make no single slope. The squeezed side alone gives a dE/d ln V of 3.33 eV and the stretched side 3.78, and neither counts as a result.", "Its elastic constants didn't settle whether the structure is mechanically stable, and these results are for it with its symmetry kept."]}, "run_times": {"this_property": ["r²SCAN relaxation in a fixed cell, 8 runs (28 atoms, 96 k-points): from 17 s (6 steps) to 81 s (5 steps) on 16 vCPUs, summing to 4.5 min.", "r²SCAN single point with band energies, 3 runs (28 atoms, 3×3×3 k-mesh, bands at 41 k-points): 14 to 23 s each on 16 vCPUs (Intel Xeon), summing to 51 s.", "Together these used 86 vCPU-minutes."]}}